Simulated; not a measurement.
{"material": "amorphous Zr₂Al₂O₇", "defect": "Y in place of Zr", "method": "These results are calculated by density functional theory, in the hybrid HSE06 unless a key names another functional. The film is modelled by 6 periodic cells, with no surface, which were chosen from 8 for a low energy and a wide gap. First the learned potential PET-MAD-S 1.6 quenched them from the melt at about 60 K/ps, with springs to keep hot anions from pairing. r²SCAN then aged each by keeping whichever of over 100 local disturbances lowered it, and r²SCAN+rVV10 relaxed it to zero stress. Plain r²SCAN then relaxed its atoms once more. Each site is a random Zr atom of a cell. The film only relaxes about the defect, and isn't melted or annealed with it, so an impurity that was there during growth may be bonded otherwise. Our plane-wave PAW DFT code relaxed each charge at fixed volume and spin, first in r²SCAN (500 eV) from distorted starts and from the neighbouring charges' structures, and then in HSE06 (450 eV) from the best of those, at Γ. Spin–orbit coupling and zero-point motion are left out. Charged cells have Kumagai and Oba's correction, and vertical levels that of Gake et al., both in our own code, with the film's dielectric constants from perturbation theory in r²SCAN, at Γ in one to three of its cells.", "known_error": "In our tests, mostly on vacancies, H and main-group guests in oxides and nitrides, a site's thermodynamic level in HSE06 moved by 0.05 eV in VASP at the same structures (root mean square), by 0.2 in a cell four times as large, and by 0.2 with 60% more starts, which moved a mean of six sites by 0.1. Most hardly moved, and a few by 1 eV or more. Those starts moved HSE06's vertical levels by 0.4 eV, and formation energies in both HSE06 and r²SCAN by 0.2, apart from two sites in Si₃N₄. Where we compared them, HSE06's gaps of such cells lay from about 1.5 eV under measured ones (SiO₂ and AlN) to about 1 over (Nb₂O₅), so whether a level near an edge is in a real film's gap isn't settled.", "check_against_measurements": "In HSE06, eleven vertical levels in amorphous oxides were 0.9 eV from measured absorption, photoemission and detrapping energies (root mean square), which misses our bar of 0.6, though an absorption also has the attraction that these leave out. The error in a change was 1.2 eV, against 2.1 for predicting none. HSE06's thermodynamic levels in two silicate glasses failed against redox potentials in melts: under 80% of pairs were in order, and changes were worse than predicting none. A melt compensates each charge and these cells don't, and the errors follow the defect's charge, by about 1 eV for each unit.", "definitions": "A level is the Fermi level at which two relaxed charges are equal in energy, whatever barrier lies between them. A vertical level keeps the atoms of its first charge, and has no attraction between electron and hole. Each method's edges are its own highest filled and lowest empty levels of the same cell with nothing added. They can be tail states, and they and the film's own traps can lie on the miscoordinated atoms that a fast quench leaves. U is the level at which a charge gains an electron less that at which it loses one. It is given only at sites where every carrier is on or beside the defect, and the spin on the Y changes in both steps with no bond between anions made or broken, so its mean needn't be the difference of the mean levels. A carrier counts as spread if under about half of it lies in a sphere of 15 atoms' volume. So small a cell can't hold a shallow, hydrogen-like state. A state with no unpaired electron is spin-restricted. Each method has its own state of each charge, which is the lowest that it found, except that one with a spread carrier has to be 0.7 eV lower to count, and one with a carrier trapped elsewhere 0.5 eV. Charges that weren't tried can be lower, as the film itself can trap further carriers. A bond is any contact within 0.45 Å of the covalent radii's sum that no third atom bridges at over 80°. Formation energies have the Fermi level at the method's own valence edge, and exchange atoms with hcp Y and ω-Zr. They leave out what the glass itself gained, where undoing the defect shows a gain. If the Y held all the change, its formal valence would be the charge plus 4.", "charges_tried": ["0", "−1"], "sites": 6, "levels": [{"charges": "0/−1", "above_valence_edge_in_hse06_ev": {"mean": 0.94, "standard_deviation": 0.22, "sites": 6}, "below_conduction_edge_in_hse06_ev": {"mean": 4.34, "standard_deviation": 0.28, "sites": 6}, "above_valence_edge_by_site_in_hse06_ev": [0.91, 0.89, 1.22, 0.87, 0.59, 1.14], "above_valence_edge_where_all_carriers_are_on_or_beside_the_defect_in_hse06_ev": {"mean": 0.8, "standard_deviation": 0.18, "sites": 3}, "above_valence_edge_in_r2scan_ev": {"mean": 0.25, "standard_deviation": 0.16, "sites": 6}, "notes_on_hse06": ["At 3 of the 6 sites the spin changes on the atoms beside the Y, and hardly on the Y itself.", "At 3 of the 6 sites a carrier lies mainly on the film's atoms beyond the defect's first neighbours at charge 0, in a trap that the film has anyway or that the defect made."]}], "vertical_levels": [{"from_charge": "0", "to_charge": "−1", "above_valence_edge_in_hse06_ev": {"mean": 2.38, "standard_deviation": 0.25, "sites": 3}, "below_conduction_edge_in_hse06_ev": {"mean": 2.94, "standard_deviation": 0.28, "sites": 3}, "above_valence_edge_by_site_in_hse06_ev": [2.28, 2.67, null, null, 2.2, null], "notes_on_hse06": ["At 3 of the 6 sites there is no value, as a carrier lay away from the defect, the orbital nearest the gap wasn't the defect's, the changed state wasn't found on it, or a calculation failed. The mean leaves such sites out."]}], "states_in_hse06": [{"charge": "0", "sites_by_where_its_carriers_lie": {"on or beside the defect": 3, "some trapped elsewhere in the film": 3}, "sites_where_it_is_the_lowest_of_the_charges_tried_somewhere_in_the_gap": 6, "sites_by_unpaired_electrons": {"1": 6}, "sites_by_element_with_most_spin": {"O": 6}, "the_guests_spin_and_bonds_are_of": "the 3 of these sites with no carrier elsewhere", "spin_on_the_added_Y_where_the_state_has_unpaired_electrons": {"mean": -0.01, "standard_deviation": 0.0, "sites": 3}, "bonds_of_the_added_Y": {"O": {"mean_number": 8.0, "mean_length_angstrom": 2.36}}, "formation_energy_in_r2scan_ev": {"mean": 2.13, "standard_deviation": 0.22, "sites": 6}}, {"charge": "−1", "sites_where_it_is_the_lowest_of_the_charges_tried_somewhere_in_the_gap": 6, "sites_by_unpaired_electrons": {"0": 6}, "bonds_of_the_added_Y": {"O": {"mean_number": 7.3, "mean_length_angstrom": 2.34}}, "formation_energy_in_r2scan_ev": {"mean": 2.37, "standard_deviation": 0.23, "sites": 6}}], "film": {"cells": 6, "atoms_in_a_cell": {"Al": 20, "O": 70, "Zr": 20}, "atoms_of_all_its_cells_by_number_of_bonds_in_r2scan": {"Al": {"4": 47, "5": 56, "6": 17}, "O": {"2": 7, "3": 295, "4": 111, "5": 7}, "Zr": {"5": 6, "6": 38, "7": 58, "8": 18}}, "density_in_r2scan_rvv10_g_per_cm3": 4.6, "static_dielectric_constant_in_r2scan": 15.85, "electronic_dielectric_constant_in_r2scan": 3.96, "gap_in_hse06_ev": 5.27, "gap_in_r2scan_ev": 4.08, "cells_found_to_trap_one_hole_stably_with_nothing_added_in_hse06": "6 of 6", "level_of_that_hole_above_valence_edge_in_hse06_ev": {"mean": 0.92, "standard_deviation": 0.11, "sites": 6}, "cells_found_to_trap_one_electron_stably_with_nothing_added_in_hse06": "6 of 6", "level_of_that_electron_above_valence_edge_in_hse06_ev": {"mean": 4.69, "standard_deviation": 0.18, "sites": 6}}, "run_times": ["a batch of r²SCAN relaxations in our DFT code, 48 runs (110 atoms): 10 to 362 s each on 16 vCPUs (AMD EPYC, Intel Xeon).", "a batch of HSE06 relaxations in our DFT code, 26 runs (110 atoms): 34 to 913 s each on 16 vCPUs (AMD EPYC, Intel Xeon).", "a batch of HSE06 single points in our DFT code, 3 runs (110 atoms): 33 to 35 s each on 16 vCPUs (AMD EPYC)."]}